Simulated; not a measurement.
{"material": "PtSeS on WSeS", "family": "stacked monolayers of transition-metal dichalcogenides", "design": {"first": "WSeS", "second": "PtSeS"}, "what": "The band offsets of one monolayer on another. The barrier for an electron is the second sheet's conduction edge less the first's, and for a hole the first's valence edge less the second's. Where a sheet's two faces are of different elements, the one named last faces the other sheet. A polar sheet's free structure may be given either way up. No sheet's stability was tested. Structures are Cartesian, in Å.", "method": "Each free sheet is relaxed in r²SCAN+rVV10 within its structure type, after a rough relaxation in PBEsol. Its band edges against the vacuum are HSE06's, with r²SCAN's shift by spin–orbit coupling. A slightly strained common cell, relaxed in r²SCAN+rVV10, adds the dipole that joining makes. It stands for a twisted or incommensurate stack, on which the spacing and binding depend. The sheets' mixing of states and screening of each other are left out, as are excitons, and an alloy is one ordered cell. All is in VASP, without spin polarisation.", "check_against_measurements": {"summary": "Five measured barriers for electrons, all between dichalcogenides of Mo, W or Pt, were missed by 0.07 eV on average, and the difference between two that share a sheet by 0.13 eV, against 0.29 for predicting no change. Three are differences of excitons' energies that neglect their binding, so are probably too small (Baranowski 2017, Catanzaro 2023, Zhao 2024), one is converted from a valence offset (Li 2021, with Goryca 2019's gaps), and the only one from tunnelling spectra was missed by 0.26 eV (Zhang 2025). No polar sheet, no sheet of Zr, Hf or Pd, and no gap or binding energy was checked.", "properties": {"barrier for electrons": {"bar": "missed, with only five measured junctions and four independent changes, where it asks for six of each (their error in a change was 0.13 eV, against 0.29 for predicting none)", "least_change_taken_as_resolved": "0.3 eV"}}, "failed": {"barrier for holes": "an error in a change of 1.12 eV, against a bar of 0.35 and 1.07 for predicting no change, mostly through three doubtful measurements among nine"}}, "first": {"name": "WSeS", "formula": "WSeS", "structure_type": "trigonal prisms, like MoS₂", "edges_against_the_facing_vacuum_eV": {"r2SCAN": {"valence": -5.966, "conduction": -4.127}, "HSE06": {"valence": -6.168, "conduction": -3.981}, "HSE06_with_spin_orbit_shift": {"valence": -5.938, "conduction": -4.034}}, "edges_in_this_cell's_zone": ["K", "K"], "gap_eV": 1.904, "least_direct_gap_eV": 1.904, "vacuum_rise_from_far_to_facing_side_eV": 0.709, "before_relaxing": {"symbols": ["S", "W", "Se"], "cell": [[3.1702, 0.0, 0.0], [-1.5851, 2.745474, 0.0], [0.0, 0.0, 17.387262]], "positions": [[0.0, 1.830316, 7.0], [0.0, 0.0, 8.583144], [0.0, 1.830316, 10.387262]]}, "relaxed": {"symbols": ["S", "W", "Se"], "cell": [[3.237731, 0.0, 0.0], [-1.618866, 2.803957, 0.0], [0.0, 0.0, 17.230382]], "positions": [[-0.0, 1.869305, 7.0], [-0.0, 0.0, 8.529773], [-0.0, 1.869305, 10.230382]]}}, "second": {"name": "PtSeS", "formula": "PtSeS", "structure_type": "octahedra, like CdI₂", "edges_against_the_facing_vacuum_eV": {"r2SCAN": {"valence": -6.623, "conduction": -4.838}, "HSE06": {"valence": -6.923, "conduction": -4.655}, "HSE06_with_spin_orbit_shift": {"valence": -6.786, "conduction": -4.675}}, "edges_in_this_cell's_zone": ["Γ", "0.45 Å⁻¹ from Γ"], "gap_eV": 2.111, "least_direct_gap_eV": 2.29, "vacuum_rise_from_far_to_facing_side_eV": 0.744, "before_relaxing": {"symbols": ["S", "Pt", "Se"], "cell": [[3.4463, 0.0, 0.0], [-1.72315, 2.984583, 0.0], [0.0, 0.0, 16.970596]], "positions": [[-0.0, 1.989722, 7.0], [0.0, 0.0, 8.359818], [1.72315, 0.994861, 9.970596]]}, "relaxed": {"symbols": ["S", "Pt", "Se"], "cell": [[3.606292, 0.0, 0.0], [-1.803146, 3.12314, 0.0], [0.0, 0.0, 16.576884]], "positions": [[-0.0, 2.082093, 7.0], [-0.0, 0.0, 8.224162], [1.803146, 1.041047, 9.576884]]}}, "alignment": "type II, with electrons in PtSeS and holes in WSeS, 1.33 eV apart", "barriers_from_first_into_second_eV": {"electron": -0.572, "hole": 0.78}, "stack": {"principal_strains": [[-0.0088, -0.0088], [0.009, 0.009]], "spacing_A": 3.337, "rigid_binding_meV_per_A2": 16.15, "rise_of_second_sheet_by_the_dipole_eV": 0.069, "before_relaxing": {"symbols": ["S", "W", "Se", "S", "W", "Se", "S", "W", "Se", "S", "W", "Se", "S", "W", "Se", "S", "W", "Se", "S", "W", "Se", "S", "W", "Se", "S", "W", "Se", "S", "Pt", "Se", "S", "Pt", "Se", "S", "Pt", "Se", "S", "Pt", "Se", "S", "Pt", "Se", "S", "Pt", "Se", "S", "Pt", "Se"], "cell": [[9.627655, 0.0, 0.0], [-4.813829, 8.337794, 0.0], [0.0, 0.0, 23.209266]], "positions": [[0.0, 1.852843, 10.230382], [0.0, 0.0, 8.700609], [0.0, 1.852843, 7.0], [-1.60461, 4.632108, 10.230382], [-1.60461, 2.779265, 8.700609], [-1.60461, 4.632108, 7.0], [-3.209219, 7.411372, 10.230382], [-3.209219, 5.558529, 8.700609], [-3.209219, 7.411372, 7.0], [3.209219, 1.852843, 10.230382], [3.209218, 0.0, 8.700609], [3.209219, 1.852843, 7.0], [1.604609, 4.632108, 10.230382], [1.604609, 2.779265, 8.700609], [1.604609, 4.632108, 7.0], [-1e-06, 7.411372, 10.230382], [-1e-06, 5.558529, 8.700609], [-1e-06, 7.411372, 7.0], [6.418437, 1.852843, 10.230382], [6.418437, 0.0, 8.700609], [6.418437, 1.852843, 7.0], [4.813827, 4.632108, 10.230382], [4.813827, 2.779265, 8.700609], [4.813827, 4.632108, 7.0], [3.209218, 7.411372, 10.230382], [3.209218, 5.558529, 8.700609], [3.209218, 7.411372, 7.0], [5.811518, 0.964076, 13.632382], [7.186896, 2.552227, 14.856544], [5.123827, 2.949264, 16.209266], [3.060758, 3.346303, 13.632382], [4.436137, 4.934454, 14.856544], [2.373068, 5.331491, 16.209266], [-2.44076, 8.110756, 13.632382], [3.748448, 1.361113, 14.856544], [1.685379, 1.758151, 16.209266], [0.309999, 5.728529, 13.632382], [1.685378, 7.31668, 14.856544], [-0.377691, 7.713718, 16.209266], [-0.37769, 2.155189, 13.632382], [0.997689, 3.74334, 14.856544], [-1.06538, 4.140378, 16.209266], [3.748447, 6.919643, 13.632382], [0.31, 0.17, 14.856544], [7.874586, 0.567038, 16.209266], [6.499207, 4.537416, 13.632382], [-1.75307, 6.125567, 14.856544], [5.811516, 6.522604, 16.209266]]}, "relaxed": {"symbols": ["S", "W", "Se", "S", "W", "Se", "S", "W", "Se", "S", "W", "Se", "S", "W", "Se", "S", "W", "Se", "S", "W", "Se", "S", "W", "Se", "S", "W", "Se", "S", "Pt", "Se", "S", "Pt", "Se", "S", "Pt", "Se", "S", "Pt", "Se", "S", "Pt", "Se", "S", "Pt", "Se", "S", "Pt", "Se"], "cell": [[9.627655, 0.0, 0.0], [-4.813829, 8.337794, 0.0], [0.0, 0.0, 23.137186]], "positions": [[0.003733, 1.849678, 10.244692], [-0.000543, -0.001844, 8.709713], [0.000652, 1.853011, 7.0], [-1.60178, 4.631673, 10.258968], [8.024459, 2.780332, 8.712783], [-1.604017, 4.632636, 7.003321], [-3.213325, 7.40706, 10.253275], [-3.209844, 5.556549, 8.715627], [-3.208849, 7.410455, 7.001515], [3.210314, 1.849474, 10.259128], [3.208437, -0.001106, 8.715521], [3.209683, 1.852511, 7.003245], [1.605852, 4.631279, 10.259446], [1.607163, 2.779077, 8.713983], [1.60461, 4.63245, 7.003517], [-0.00089, 7.413711, 10.26036], [0.00085, 5.559142, 8.716048], [-0.00045, 7.411163, 7.003517], [6.421885, 1.858002, 10.253793], [6.416453, 0.002337, 8.713426], [6.418206, 1.853666, 7.002209], [4.812084, 4.631708, 10.260494], [4.81356, 2.779792, 8.715997], [4.81358, 4.631929, 7.003667], [3.204307, 7.416073, 10.248267], [3.208764, 5.558423, 8.715463], [3.208342, 7.411118, 7.000723], [5.808598, 0.960508, 13.592628], [7.185531, 2.553271, 14.800652], [5.123935, 2.949449, 16.137186], [3.060674, 3.348808, 13.589236], [4.436804, 4.933524, 14.801605], [2.372619, 5.331502, 16.13529], [-2.434665, 8.116415, 13.592798], [3.748811, 1.361489, 14.800831], [1.684973, 1.758821, 16.134739], [0.309546, 5.727356, 13.587025], [1.684363, 7.315842, 14.798797], [-0.378043, 7.712884, 16.133553], [-0.382703, 2.159336, 13.600575], [0.997725, 3.744972, 14.79962], [-1.065755, 4.140831, 16.133667], [3.7528, 6.912476, 13.596653], [0.310411, 0.169898, 14.798576], [7.87456, 0.566717, 16.13376], [6.495948, 4.537059, 13.58896], [-1.752079, 6.125252, 14.796327], [5.813069, 6.522547, 16.134127]]}}, "run_times": ["r²SCAN+rVV10 relaxation of a free sheet in VASP, on 10×10 k-points (3 atoms): 328 s on 16 vCPUs (Intel Xeon).", "r²SCAN and HSE06 bands of a free sheet in VASP, on 18×18 k-points, 2 runs (3 atoms): 274 to 591 s each on 16 vCPUs (AMD EPYC).", "r²SCAN bands of a free sheet with spin–orbit coupling in VASP, on 36×36 k-points, 2 runs (3 atoms): 374 to 524 s each on 16 vCPUs (AMD EPYC, Intel Xeon).", "r²SCAN+rVV10 relaxation of a free sheet in VASP, on 9×9 k-points (3 atoms): 334 s on 16 vCPUs (Intel Xeon).", "r²SCAN+rVV10 search for the stack's spacing in VASP, on 3×3 k-points (48 atoms): 1,578 s on 16 vCPUs (Intel Xeon).", "r²SCAN+rVV10 relaxation of the stack in VASP, on 3×3 k-points (48 atoms): 1,875 s on 16 vCPUs (Intel Xeon).", "r²SCAN+rVV10 energy and dipole of the stack in VASP, on 3×3 k-points (48 atoms): 796 s on 16 vCPUs (AMD EPYC).", "r²SCAN+rVV10 energy and dipole of the stack's lower sheet in VASP, on 3×3 k-points (27 atoms): 492 s on 16 vCPUs (AMD EPYC).", "r²SCAN+rVV10 energy and dipole of the stack's upper sheet in VASP, on 3×3 k-points (21 atoms): 246 s on 16 vCPUs (Intel Xeon)."]}